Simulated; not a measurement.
{"formula": "Ta6FeIn", "space_group": "Pm-3", "property": "magnetic ordering temperature, exchange couplings and magnons", "method": {"name": "r²SCAN linear response, with a classical Monte Carlo", "program": "The DFT code and UppASD 6.0.2"}, "notes": ["The spins are turned slightly, with all the electrons free to relax, and the energy is mapped on E = −Σ J e·e over pairs of unit vectors, so a positive J favours parallel spins.", "The Curie–Weiss temperature is much rougher than an ordering temperature, and can have the wrong sign where couplings compete.", "A coupling's neighbours are the number of such pairs that an atom of its first site has, on average.", "The values leave out spin–orbit coupling.", "The remaining notes are on the crystal's structure and ground state.", "r²SCAN puts the magnetic metals Cr, Fe and Co too low in energy beside many of their compounds, so one that has been made can seem unstable, most of all where that element is among its competing phases.", "r²SCAN can give a metal moments that are too large, or that the real one lacks, and can choose the wrong order."], "caution": "Some of these results are doubtful; see the notes after them.", "values": {"neel_temperature_K": 210, "mean_field_temperature_K": 333, "curie_weiss_temperature_K": -389, "model_keeps_the_order": true, "magnon_bandwidth_meV": 77, "fastest_magnon_speed_km_per_s": 24, "mean_spins_by_hirshfeld_partitioning_μB": {"Fe": 2.41}, "chief_couplings": [{"pair": "Fe–Fe", "distance_Å": 5.2, "neighbours": 6, "spins": "opposed", "J_meV": -15.5}, {"pair": "Fe–Fe", "distance_Å": 7.35, "neighbours": 12, "spins": "parallel", "J_meV": 0.43}, {"pair": "Fe–Fe", "distance_Å": 9.01, "neighbours": 8, "spins": "opposed", "J_meV": 0.8}, {"pair": "Fe–Fe", "distance_Å": 10.4, "neighbours": 6, "spins": "parallel", "J_meV": 0.7}, {"pair": "Fe–Fe", "distance_Å": 11.63, "neighbours": 24, "spins": "opposed", "J_meV": -0.2}, {"pair": "Fe–Fe", "distance_Å": 12.74, "neighbours": 24, "spins": "parallel", "J_meV": -0.6}]}, "structure": {"cell": {"a": 5.199}, "sites": [["Ta", "6f", 0.2434, 0, 0.5], ["Fe", "1a", 0, 0, 0], ["In", "1b", 0.5, 0.5, 0.5]], "relaxed_in": "r²SCAN", "starting_structure": "a guess, made by putting other elements into a structure that a learned potential had relaxed, and scaling its cell"}, "ground_state": {"method": "r²SCAN", "program": "dft", "energy_above_hull_meV_per_atom": 96, "magnetic_order": "antiferromagnetic"}, "notes_on_the_results": {"notes": ["In this calculation it is a metal. The spins of Fe are given the atoms' own moments, by Hirshfeld's partitioning, since the DFT code's figure for the moment that turns with each is much smaller, or of the other sign. The magnons depend on that choice, and are rough.", "All of one atom's couplings add up to: Fe +86.1 meV. In such a sum each counts as positive where it favours this order. The model fades them out between 12 and 24 Å, and each sum is of the faded ones, though the chief couplings are given whole. In the model, parallel spins lie 93 meV per spin above this order, with the structure held.", "In the model this order is stable against every small turn, so no spiral, canting or other order lies lower.", "The magnons are from linear spin-wave theory without anisotropy. The higher magnons would be broadened by the electrons' spin flips.", "The response is on a k-mesh of 343 points, with a smearing of 0.1 eV.", "A metal's distant couplings converge slowly. In our test on 142 metals of up to 16 atoms, by the force theorem, a k-mesh 1.5 times as fine, with the couplings faded out by 36 Å, changed the mean-field temperature by a median 1%. It changed those stiffnesses and magnon speeds that we would give as values by a median 3%, and one in ten by over 14%, and it reversed the order's stability against small turns in 9 of the metals."]}, "run_times": {"this_property": ["r²SCAN single point (16 atoms, 4×4×4 k-mesh, spin-polarised, light settings): 9 s on 4 vCPUs (AMD EPYC).", "r²SCAN single point with exchange couplings (16 atoms, 7×7×7 k-mesh, spin-polarised): 7.7 min on 16 vCPUs (Intel Xeon).", "UppASD, classical Heisenberg Monte Carlo temperature scan with the model's ground state and spin waves (2 spins and 436 couplings per cell, supercells of some thousands of spins): 3.3 min on 2 vCPUs (AMD EPYC).", "Together these used 2.2 vCPU-hours."]}}